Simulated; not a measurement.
{"material": "amorphous La₆₉Hf₂₆Zr₅ oxide", "nominal_atomic_percent": {"Hf": 9.79, "La": 25.99, "O": 62.34, "Zr": 1.88}, "how_its_cells_were_made": "The learned potential PET-MAD-S 1.6 cooled 6 melts of about 100 atoms (starting temperature 4400 to 4500 K) at 96 to 99 K/ps, with its pressure corrected to DFT's, to 45% of their starting temperature, and then to 300 K in a few ps. VASP, in r²SCAN+rVV10 without spin, then relaxed each glass's atoms and volume at 0 K. Springs kept the hot anions from pairing. So fast a quench leaves more disorder than a real glass has, and the composition may really crystallise or unmix.", "cell": "Number 5 of 6. One cell's values scatter about the glass's.", "atoms_in_the_cell": {"Hf": 10, "La": 26, "O": 63, "Zr": 2}, "structure": {"method": "A learned potential's quench, last relaxed in r²SCAN+rVV10 by our DFT code.", "cubic_cell_side_angstrom": 11.487, "positions_angstrom": {"Hf": [[1.14, 2.17, 10.73], [6.81, 0.18, 9.98], [4.53, 3.04, 8.89], [8.95, 2.41, 3.93], [6.69, 2.72, 0.21], [5.87, 2.63, 3.35], [8.93, 8.74, 0.2], [4.09, 6.55, 8.17], [4.73, 8.71, 5.62], [7.98, 5.55, 2.3]], "La": [[3.39, 10.71, 8.8], [10.59, 10.46, 9.04], [10.24, 5.31, 5.13], [9.82, 6.85, 8.47], [2.93, 10.65, 3.66], [6.53, 4.87, 6.32], [4.77, 8.61, 0.3], [5.27, 1.08, 6.23], [1.47, 6.8, 2.86], [9.48, 0.96, 0.51], [3.98, 0.97, 0.81], [3.54, 4.74, 0.61], [1.6, 7.21, 10.6], [1.18, 10.28, 0.48], [4.97, 6.57, 3.26], [1.22, 8.61, 6.32], [10.85, 10.59, 3.41], [6.89, 5.9, 10.52], [6.79, 10.62, 2.75], [8.61, 11.46, 6.27], [10.38, 4.83, 0.01], [6.86, 8.85, 8.29], [0.85, 1.08, 6.41], [0.81, 2.63, 2.72], [2.86, 4.07, 5.29], [9.21, 3.09, 8.21]], "O": [[0.81, 4.85, 4.19], [6.62, 4.64, 3.61], [8.18, 7.85, 9.95], [2.14, 1.91, 4.6], [3.36, 4.96, 3.07], [1.39, 0.37, 2.21], [10.74, 4.95, 7.37], [7.59, 2.27, 2.27], [4.01, 6.56, 10.17], [2.7, 9.21, 10.47], [0.97, 10.55, 5.1], [9.22, 9.28, 7.27], [8.49, 10.55, 10.34], [11.36, 3.14, 9.41], [2.44, 0.61, 10.55], [10.72, 7.78, 5.29], [6.23, 6.26, 1.36], [5.22, 1.53, 10.22], [1.02, 5.63, 0.87], [1.97, 6.53, 8.01], [9.1, 6.79, 0.97], [10.93, 8.64, 10.59], [3.34, 7.14, 1.41], [8.7, 10.02, 4.3], [5.05, 3.12, 5.13], [7.14, 9.1, 1.04], [5.1, 3.03, 1.53], [6.83, 11.47, 7.91], [1.35, 3.32, 6.89], [9.85, 10.21, 1.29], [9.5, 4.24, 3.04], [8.7, 3.54, 5.74], [10.11, 0.88, 7.79], [1.2, 10.39, 7.89], [7.29, 1.34, 4.64], [0.94, 9.03, 2.44], [4.88, 6.59, 5.72], [3.68, 1.53, 7.83], [4.23, 8.53, 7.66], [6.63, 0.56, 0.6], [3.72, 10.27, 1.4], [2.85, 8.2, 4.74], [2.5, 3.63, 9.77], [6.24, 2.99, 7.79], [8.79, 5.02, 9.48], [5.46, 4.02, 10.57], [10.27, 1.27, 5.1], [0.02, 5.85, 9.74], [8.31, 6.88, 3.81], [5.23, 9.06, 3.63], [2.32, 2.73, 0.86], [6.74, 8.99, 5.97], [10.14, 1.34, 2.65], [11.17, 2.75, 0.58], [11.35, 0.46, 10.7], [6.12, 6.5, 8.32], [8.4, 6.56, 6.57], [8.0, 1.98, 10.25], [4.94, 0.79, 3.27], [4.01, 10.6, 5.93], [7.95, 4.26, 0.57], [5.53, 10.06, 9.94], [4.04, 4.61, 7.58]], "Zr": [[1.05, 4.54, 8.39], [8.65, 8.18, 5.32]]}}, "density": {"method": "The volume that VASP's r²SCAN+rVV10 gave after the learned potential's quench.", "known_error": "It was 4% from the measured density (root mean square) in 45 oxide glasses and dense films.", "g_per_cm3": 7.22}, "thermal_conductivity": {"method": "Calculated by the harmonic theory of Allen and Feldman, in r²SCAN+rVV10 without spin, by our plane-wave PAW DFT code. That relaxed the cell's atoms again at its volume, to 0.003 eV/Å, and found its force constants by perturbation theory, at 500 eV and Γ. They were interpolated to 4×4×4 wavevectors, with the long-ranged forces of the Born charges. A mode's diffusivity sums its couplings to the others by the heat flux, and we gave that sum's delta function a Gaussian's standard deviation of 0.87 meV, which is four spacings of the lower half of the modes. The modes have Bose–Einstein statistics, and the structure is frozen at every temperature. Anharmonicity, the long free paths of sound waves, any electrons' heat and a film's interfaces are left out.", "known_error": "It usually reads low, and it failed its check on films. For about 55 bulk oxide glasses at room temperature, it gave a median 0.8 of the measured value, and 0.65 to 1.1 for eight in ten. About a quarter of those were measured as diffusivities, which we multiplied by our own heat capacities. For 19 oxide and nitride films the median was 0.8 too, but that range was 0.5 to 1.6, and it predicted the changes between one laboratory's films no better than assuming none. In–Zn and In–Ga–Zn oxides read 0.45 to 0.75, and no oxide of Hf or Zr could be checked. Other temperatures are nearly unchecked, and the cold values can be much lower still, as Si₃N₄'s was at 100 K.", "at_300_k_w_per_m_k": 0.77, "along_x_y_and_z_at_300_k_w_per_m_k": [0.745, 0.785, 0.779], "by_temperature_w_per_m_k": {"100 K": 0.436, "150 K": 0.576, "200 K": 0.668, "250 K": 0.729, "300 K": 0.77, "400 K": 0.817, "500 K": 0.842, "600 K": 0.856}}, "dielectric_response": {"method": "Perturbation theory in r²SCAN+rVV10 by our DFT code, on a shifted 2×2×2 mesh, with the ions' part from the harmonic modes at Γ. One soft mode can dominate that part in a cell.", "known_error": "These weren't themselves checked against measurements. In 356 oxide cells both constants were a median 2% above those of a method in VASP, whose static constant erred by about 25% against measured oxides. That one was 1.6 to 1.8 times too high for five of nine films with much La or Zr, and only 0.4 to 0.6 of the four highest measured constants, those of Nb₂O₅, SrTa₂O₆, LaLuO₃ and a bismuth borate.", "electronic_dielectric_constant": 4.44, "static_dielectric_constant": 27.9, "mean_born_charges_e": {"Hf": 4.97, "La": 4.15, "O": -2.67, "Zr": 5.19}}, "run_times": ["r²SCAN+rVV10 relaxation, perturbation theory with a field and Allen–Feldman sums in our DFT code (101 atoms): 800 s on 16 vCPUs (AMD EPYC)."]}